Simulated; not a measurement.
{"formula": "CaZnP14", "space_group": "Pnma", "property": "electric field gradients and quadrupole couplings", "method": {"name": "r²SCAN", "program": "dft", "known_error": "In our tests on 74 crystals, 83 quadrupole couplings of various elements lay typically 10% from the measured ones, and within 25% four times in five, though small ones can be far off."}, "notes": ["The gradients are for atoms at rest. Vzz is the tensor's principal value of largest size. A coupling is the size of eQVzz/h, for the isotope's tabulated quadrupole moment Q (Stone, IAEA, INDC(NDS)-0833, 2021). A site's number counts its element's sites in the structure's order.", "The remaining notes are on the crystal's structure and ground state.", "The gap in r²SCAN is typically 20 to 30% too narrow, by our tests."], "caution": "Some of these results are doubtful; see the notes after them.", "structure": {"cell": {"a": 12.753, "b": 9.818, "c": 10.457}, "sites": [["Ca", "4c", 0.1836, 0.25, 0.0527], ["Zn", "4c", 0.3204, 0.25, 0.4922], ["P", "4c", 0.0533, 0.25, 0.7227], ["P", "4c", 0.1813, 0.25, 0.3392], ["P", "4c", 0.4095, 0.25, 0.9003], ["P", "4c", 0.4726, 0.25, 0.3521], ["P", "8d", 0.0223, 0.0788, 0.8534], ["P", "8d", 0.062, 0.5847, 0.7161], ["P", "8d", 0.0835, 0.0825, 0.4135], ["P", "8d", 0.1478, 0.5533, 0.1236], ["P", "8d", 0.1833, 0.5786, 0.3276]], "relaxed_in": "r²SCAN", "starting_structure": "a guess, made by putting other elements into another crystal's structure, and relaxing or resizing it with learned potentials"}, "values": {"sites": {"Ca": {"Vzz_1e21_V_per_m2": 1.69, "asymmetry": 0.41, "isotope": "43Ca", "quadrupole_coupling_size_MHz": 1.66, "highest_NQR_line_MHz": 0.35}, "Zn": {"Vzz_1e21_V_per_m2": -2.68, "asymmetry": 0.06, "Vzz_axis": "at 14° to its shortest bond (to P)", "isotope": "67Zn", "quadrupole_coupling_size_MHz": 7.91, "highest_NQR_line_MHz": 2.37}, "P1": {"Vzz_1e21_V_per_m2": -9.66, "asymmetry": 0.36}, "P2": {"Vzz_1e21_V_per_m2": -9.6, "asymmetry": 0.56}, "P3": {"Vzz_1e21_V_per_m2": -9.15, "asymmetry": 0.32}, "P4": {"Vzz_1e21_V_per_m2": -10.5, "asymmetry": 0.57}, "P5": {"Vzz_1e21_V_per_m2": -9.37, "asymmetry": 0.13}, "P6": {"Vzz_1e21_V_per_m2": -8.61, "asymmetry": 0.23}, "P7": {"Vzz_1e21_V_per_m2": -8.54, "asymmetry": 0.29}, "P8": {"Vzz_1e21_V_per_m2": -11.0, "asymmetry": 0.9}, "P9": {"Vzz_1e21_V_per_m2": -9.39, "asymmetry": 0.14}}}, "ground_state": {"method": "r²SCAN", "program": "dft", "energy_above_hull_meV_per_atom": 0, "magnetic_order": "none"}, "notes_on_the_results": {"notes": ["Among the atoms of Zn, Vzz lies along 2 different directions.", "Where the asymmetry is near 1, Vzz's sign and axis say little."]}, "run_times": {"this_property": ["r²SCAN single point with electric field gradients (64 atoms, 36 k-points): 50 s on 16 vCPUs (Intel Xeon)."]}}